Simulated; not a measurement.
{"formula": "BaScF5", "space_group": "C2/c", "property": "spin–orbit splittings at the band edges", "method": {"name": "r²SCAN with spin–orbit coupling", "program": "dft", "known_error": "In our tests on 11 semiconductors with no atom heavier than tellurium, r²SCAN's split-off energies were typically 5% under the measured ones (in Carrier and Wei, arXiv:cond-mat/0403409), while its gaps are usually too narrow, and its spin splittings have had only one test against measurement (Sakano et al., arXiv:1205.3005)."}, "notes": ["The bands, and so the gap, were made self-consistent with spin–orbit coupling, with no atom moved.", "The crystal has an inversion, which with time reversal keeps every level twofold, so no band's spins are split.", "Coordinates of k are in the reciprocal axes of the conventional cell.", "The remaining notes are on the crystal's structure and ground state.", "The gap of a halide in r²SCAN is typically 25 to 35% too narrow, by our tests."], "structure": {"cell": {"a": 4.478, "b": 15.321, "c": 5.557, "beta": 91.59}, "sites": [["Ba", "4e", 0, 0.1666, 0.25], ["Sc", "4e", 0, 0.4272, 0.25], ["F", "4e", 0, 0.8793, 0.25], ["F", "8f", 0.0099, 0.3236, 0.0133], ["F", "8f", 0.2283, 0.4751, 0.5822]], "relaxed_in": "r²SCAN", "starting_structure": "a guess, made by putting other elements into another crystal's structure, and relaxing or resizing it with learned potentials"}, "values": {"r²SCAN_gap_without_the_coupling_eV": 6.57, "r²SCAN_gap_with_the_coupling_eV": 6.57, "valence_top_at": "near k = (0.42, 1, 0.21)", "conduction_bottom_at": "near k = (0.06, 0, −0.17)", "valence_spin_splitting_meV": 0, "valence_spin_splitting_coefficient_α_eV_Å": 0, "conduction_spin_splitting_meV": 0, "conduction_spin_splitting_coefficient_α_eV_Å": 0}, "ground_state": {"method": "r²SCAN", "program": "dft", "energy_above_hull_meV_per_atom": 32, "magnetic_order": "none"}, "notes_on_the_results": {"notes": ["Without the coupling, neither edge is a threefold level that lies clear of the other bands, so no split-off energy is given."]}, "run_times": {"this_property": ["r²SCAN+SOC single point with band energies (14 atoms, 48 k-points, with a search for the band edges over many further k-points): 13 s on 16 vCPUs (AMD EPYC)."]}}